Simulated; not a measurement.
{"formula": "Y3InC", "space_group": "Pm-3m", "property": "electric field gradients and quadrupole couplings", "method": {"name": "r²SCAN", "program": "dft", "known_error": "In our tests on 74 crystals, 83 quadrupole couplings of various elements lay typically 10% from the measured ones, and within 25% four times in five, though small ones can be far off."}, "notes": ["The gradients are for atoms at rest. Vzz is the tensor's principal value of largest size.", "Spin–orbit coupling is left out, which can move the gradients at and beside In. In our tests it moved some heavy elements' by next to nothing, and Bi's in Bi₂Se₃ by over half."], "caution": "The crystal's structure or ground state is in some doubt; see the notes after the results.", "structure": {"cell": {"a": 4.919}, "sites": [["Y", "3c", 0, 0.5, 0.5], ["In", "1a", 0, 0, 0], ["C", "1b", 0.5, 0.5, 0.5]], "relaxed_in": "r²SCAN", "starting_structure": "a calculated one from the Materials Project"}, "values": {"sites": {"Y": {"Vzz_1e21_V_per_m2": -21.8, "asymmetry": 0.0, "Vzz_axis": "along ⟨100⟩ (towards a neighbouring C)"}, "In": {"Vzz_1e21_V_per_m2": 0.0}, "C": {"Vzz_1e21_V_per_m2": 0.0}}}, "ground_state": {"method": "r²SCAN", "program": "dft", "energy_above_hull_meV_per_atom": 0, "magnetic_order": "none"}, "notes_on_the_results": {"notes": ["The remaining notes are on the crystal's structure and ground state.", "The ground state's bands, in r²SCAN, touch or overlap only slightly, and that functional can close a real gap."]}, "run_times": {"this_property": ["r²SCAN single point with electric field gradients, 2 runs (5 atoms): 3 s (1,458 k-points) and 5 s (3,456 k-points) on 4 vCPUs (AMD EPYC)."]}}